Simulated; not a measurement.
{"step": "Al(CH3)2ClI* → Al(CH3)ClI* + CH3*", "face": "Al₃Sc(111)", "about": "Part of a network of reactions for the thermal atomic layer deposition of Al3Sc on itself. The slab was cut from the crystal at rev-vdW-DF2's lattice (a = 4.094 Å), and is 7.3 Å thick, with its lowest 50% of atoms held and Al and Sc outermost. In rev-vdW-DF2 it had the lowest surface energy of 9 endings of 5 low-index faces that aren't polar, each in its smallest cell, at chemical potentials midway between those of the film's equilibria with its two neighbouring solids. In rev-vdW-DF2's tests of this slab with Cl, CO and an adatom, a finer k-mesh than the energies' moved an energy of adsorption by up to 0.03 eV (2.3%), a wider cell (where the site was the same) by 0.04 eV (2.8%), and more held layers by 0.11 eV (7.6%), where the percentages are of those energies' mean size.", "method": "Plane-wave PAW DFT in our DFT code. rev-vdW-DF2 made the structures and vibrations, from starts that learned potentials proposed, and r²SCAN+rVV10, optB88-vdW and RPBE are single points on those structures. optB88-vdW is close kin to rev-vdW-DF2, so their agreement shows little, and RPBE has no dispersion, so it binds large fragments too weakly. A star marks what is adsorbed. Each fragment is alone in its cell on a clean face, where a film that grows is crowded and rough. Energies are electronic, with no zero-point energy unless they say so. The slab is Al48Sc16, with its lowest 32 atoms held, in a cell of 1.16 nm² by 27.5 Å, with a dipole correction. Its k-mesh is 2×2 shifted for structures and 3×3 shifted for energies, which are extrapolated from a Gaussian smearing of 0.2 eV. Each energy had a search for lower electronic states. rev-vdW-DF2's also tested for a magnet, and the other methods have spin only where it found one. Wavenumbers are with the slab held still, so by the reduced mass the stretch of a bond to one of its atoms is too low, by up to about half where that atom is much the lighter. Reactants and products are each at their lowest found, and apart, from runs that aren't among those timed here. Atoms count as bonded within 1.22 times the sum of their covalent radii plus 0.1 Å, and hollows of different stacking aren't told apart.", "search": "The learned potential PET-MAD began 36 scans and 80 guesses with the bonds half made, and refined the lowest, which it also tried at 24 other places. Another learned potential climbed from 32 copies of the lowest tops. DFT tried 3 of the lowest paths, and a lower one may exist. Moves between sites and conformers are taken to be faster than the step. One calculator jumped between all these structures, which is the likely cause of any warning on its trajectory's energy.", "known_errors": ["Against 15 barriers of small molecules on Ru, Rh, Ir and NiAl, derived from measurements (three are those of functionals that match molecular beams, one of them RPBE), the mean absolute error was 0.41 eV (46% of the mean size) in rev-vdW-DF2, 0.50 (55%) in r²SCAN+rVV10, 0.35 (39%) in optB88-vdW and 0.16 (18%) in RPBE. On average rev-vdW-DF2 put the 7 from the gas 0.56 eV (77%) too low, the 5 splittings on the surface 0.29 eV (31%) too low and the 3 recombinations 0.28 eV (22%) too high. In rev-vdW-DF2, 29 differences between them of over 0.2 eV (0.87 on average) were 58% off, and 86% had the right sign. So rev-vdW-DF2 missed our pass mark (0.2 eV and 25%, with differences under 50% off and 85% right in sign). RPBE met it. Trends between faces are barely tested. No measured case had a halogen, a precursor or a large ligand, or was on Mo or a silicide.", "In all 26 whole reactions that were checked against tabulated enthalpies (of metal halides, carbonyls and RuO₄), all four methods put the way from the gaseous precursor to the film too far uphill, by a mean 1.6 to 1.9 eV a molecule (47% to 57% of the mean size). Their spread doesn't show this error, and how it's shared among the steps is unknown.", "A random 162 steps were searched again on PET-MAD alone, about three times as hard and from another seed. In rev-vdW-DF2 its top was over 0.1 eV lower (about 14% of a typical barrier) in 24, and that much higher in 11. Only 10 of the lower ones were converged saddles that lead to the products, and those were at most 0.5 eV lower.", "As a test of the program alone, VASP made r²SCAN+rVV10 single points on the same structures for 1099 steps of smaller fragments without spin. Its barriers differed from our DFT code's by a mean 0.004 eV (0.6% of their mean size), and by at most 0.03."], "outcome": "The top is a saddle that was converged on DFT's forces, with a negative curvature along its mode. DFT relaxations from its two sides gave the structures before and after it. Those could stop at 0.05 eV/Å, so either may be a shelf and no true minimum. The saddle's mode hardly changes the reacting Al–C distance, so it's mainly another motion, such as a turn, a slide or an approach to the slab.", "top_above_the_reactants_eV": {"rev-vdW-DF2": 1.03, "r²SCAN+rVV10": 1.01, "optB88-vdW": 1.08, "RPBE": 1.2, "range": "0.19 eV, 18% of their mean size (0.07 eV without RPBE)"}, "reaction_energy_eV": {"rev-vdW-DF2": -0.39, "r²SCAN+rVV10": -0.46, "optB88-vdW": -0.3, "RPBE": -0.17, "range": "0.29 eV, 88% of their mean size (0.16 eV without RPBE)", "signs": "agree"}, "rates": {"about": "By transition-state theory, at kT/h over the highest in free energy of the top and the two sides, with no tunnelling, diffusion or count of equivalent paths. Where two fragments meet, a constant is per site, and is to be multiplied by both coverages. The adsorbate's atoms vibrate harmonically on a rigid slab, with imaginary modes and those under 50 cm⁻¹ raised to that, which understates the entropy of what is loosely bound.", "°C": [200, 300, 400], "forward": {"rev-vdW-DF2_zero_point_change_to_the_top_eV": -0.03, "rev-vdW-DF2_prefactor_over_the_top_at_300_°C_per_s": "3.0e+11", "log10_rate_constant_per_s": {"rev-vdW-DF2": [0.7, 2.6, 3.9], "r²SCAN+rVV10": [1.0, 2.8, 4.1], "optB88-vdW": [0.3, 2.2, 3.6], "RPBE": [-1.0, 1.2, 2.7], "range": [2.0, 1.6, 1.4], "range_without_RPBE": [0.7, 0.6, 0.5]}}, "backward": {"rev-vdW-DF2_zero_point_change_to_the_top_eV": -0.02, "rev-vdW-DF2_prefactor_over_the_top_at_300_°C_per_s": "2.1e+12", "log10_rate_constant_per_s": {"rev-vdW-DF2": [-2.7, -0.1, 1.8], "r²SCAN+rVV10": [-3.2, -0.5, 1.4], "optB88-vdW": [-2.2, 0.3, 2.1], "RPBE": [-2.1, 0.4, 2.2], "range": [1.1, 0.9, 0.8], "range_without_RPBE": [1.0, 0.8, 0.7]}}}, "in_rev-vdW-DF2": {"apart": {"Al(CH3)2ClI*": "Cl to 1 Sc; I to 1 Sc", "Al(CH3)ClI*": "Al to 2 Al and 1 Sc; Cl to 1 Sc; I to 1 Al and 1 Sc", "CH3*": "C to 1 Al and 1 Sc; H to 1 Sc"}, "along_the_path": {"before": {"eV_against_the_top_on_the_structures_mesh": -0.96, "parting_Al1–C2_Å": 1.95, "bonded": "Cl to 1 Sc; I to 1 Al and 1 Sc"}, "top": {"eV_against_the_top_on_the_structures_mesh": 0.0, "parting_Al1–C2_Å": 2.71, "bonded": "C to 1 Al and 1 Sc; Cl to 1 Sc; I to 1 Sc"}, "after": {"eV_against_the_top_on_the_structures_mesh": -0.91, "parting_Al1–C2_Å": 3.1, "bonded": "Al to 2 Al and 1 Sc; C to 1 Al and 1 Sc; H to 1 Sc; Cl to 1 Sc; I to 1 Al and 1 Sc"}}, "at_the_top": {"bonds_to_the_slab_Å": {"C2–Al(s)": [2.12], "C2–Sc(s)": [2.65], "Cl10–Sc(s)": [2.85], "I11–Sc(s)": [3.37]}, "own_bonds_Å": {"Al1–C6": 1.94, "Al1–Cl10": 2.17, "Al1–I11": 2.58}, "bader_charge_e": -0.91, "bader_charges_e": {"Al1": 2.19, "C2": -0.72, "C6": -0.72, "Cl10": -0.85, "I11": -0.72}, "work_function_eV": {"clean": 4.43, "with_it": 3.94}, "d_band_centre_of_the_bonded_atoms_when_clean_eV": 1.95, "largest_move_of_a_slab_atom_Å": 0.27, "wavenumbers_cm-1": "80i 22 28 41 69 78 96 124 132 153 161 181 247 319 393 422 513 643 664 687 706 1134 1186 1344 1389 1399 1402 2694 2779 2927 2941 3014 3030", "structure_Å": "Al1 0.00 0.00 3.34; C2 1.95 -1.03 1.78; H3 0.94 -1.39 2.13; H4 2.62 -1.87 2.10; H5 2.33 -0.18 2.38; C6 0.94 -0.31 5.01; H7 1.16 -1.38 5.16; H8 0.32 0.02 5.86; H9 1.88 0.26 5.05; Cl10 -0.03 2.09 2.76; I11 -2.04 -1.55 3.03; Sc(s) 3.00 -2.54 -0.13; Al(s) 1.61 -0.04 -0.06; Sc(s) 0.14 2.43 -0.06; Sc(s) -2.73 -2.56 -0.11"}}, "run_times": ["a search for a fragment's poses with the learned potential PET-MAD (75 atoms): 730 s on 16 vCPUs (AMD EPYC).", "a search for a step's saddles with the learned potential PET-MAD (75 atoms): 4,221 s on 16 vCPUs (AMD EPYC).", "rev-vdW-DF2 search for a saddle and its ends in our DFT code, with the learned potential PET-MAD choosing the steps, 2 runs (75 atoms): 793 to 4,118 s each on 16 vCPUs (AMD EPYC).", "rev-vdW-DF2 relaxation of a slab in our DFT code (64 atoms): 17 s on 16 vCPUs (AMD EPYC).", "rev-vdW-DF2 single point on a slab in our DFT code, with a search for lower electronic states, 3 runs (64 to 75 atoms): 16 to 202 s each on 16 vCPUs (AMD EPYC).", "r²SCAN+rVV10 single point on a slab in our DFT code, with a search for lower electronic states, 2 runs (64 to 75 atoms): 87 to 102 s each on 16 vCPUs (AMD EPYC).", "optB88-vdW single point on a slab in our DFT code, with a search for lower electronic states, 2 runs (64 to 75 atoms): 23 to 44 s each on 16 vCPUs (AMD EPYC).", "RPBE single point on a slab in our DFT code, with a search for lower electronic states, 2 runs (64 to 75 atoms): 19 to 22 s each on 16 vCPUs (AMD EPYC).", "searches for saddles and their ends with a learned potential, and not DFT (75 atoms): 17 s on one shared H100.", "rev-vdW-DF2 force constants of an adsorbate by finite differences in our DFT code, 2 runs (75 atoms): 360 to 463 s each on 16 vCPUs (AMD EPYC)."]}